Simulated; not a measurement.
{"formula": "Y3Ni2Ga4", "space_group": "C2/m", "property": "orbital make-up of the electronic states", "method": {"name": "r²SCAN, with Löwdin's projections of the states", "program": "our DFT code", "known_error": "In our tests on 61 crystals, our DFT code and VASP agreed within 0.05 eV on a centre and 1 point on a share nine times in ten, but another choice of orbitals often changes a share by 10 to 60% of itself, and typically moves a centre by 0.1 eV, or by 0.3 for an early metal's d and 0.7 for a metal's p."}, "notes": ["Our DFT code projects the states on free atoms' orbitals, made orthogonal by Löwdin's method, and our own script averages over energy, so counts and shares are approximate.", "A shell's centre is the mean energy of the middle 80% of its filled states, over all its element's atoms, and its marks are the means around their 10% and 90% points. Its count includes its share of the bonds, so a formally empty shell has one too.", "Energies are from the Fermi level, and states are counted down to −12 eV, or −17 for Y 4d, Ga 4s and Ga 4p. A shell may have gaps between its marks, so its centre is a mean and needn't be a level. Weight in a distant band can pull a mark far out, and the centre too.", "Densities of states are of both spins, and are converged to about 5%, except beside narrow peaks and in dips. Those at the Fermi level are averaged over about 0.1 eV, so beside a steep edge they take in its tail.", "The rest of the states lies in shells that aren't named, such as most elements' outer s, or in no orbital, as between the atoms. Most metals' empty p shells aren't projected on, so their neighbours' counts and shares take in part of that weight.", "The d shell of Y is wide enough to take in part of the neighbours' states, so its weight in the filled states and at the Fermi level can be too high."], "values": {"filled_shells": {"Y 4d": {"electrons_per_atom": 2.1, "centre_eV": -2.35, "lower_mark_eV": -6.4, "upper_mark_eV": -0.4}, "Ni 3d": {"electrons_per_atom": 8.9, "centre_eV": -1.66, "lower_mark_eV": -2.5, "upper_mark_eV": -0.8}, "Ga 4s": {"electrons_per_atom": 1.1, "centre_eV": -6.6, "lower_mark_eV": -8.6, "upper_mark_eV": -2.9}, "Ga 4p": {"electrons_per_atom": 2.4, "centre_eV": -2.43, "lower_mark_eV": -6.1, "upper_mark_eV": -0.5}}, "states_at_the_fermi_level_per_eV_per_atom": 0.44, "mean_states_per_eV_per_atom_in_ranges_from_the_fermi_level": {"−1.5 to 0 eV": 0.9, "−0.3 to 0 eV": 0.57, "0 to 0.3 eV": 0.4, "0 to 1.5 eV": 0.47}, "shares_at_the_fermi_level_percent": {"Y 4d": 37, "Ga 4p": 33, "Ni 3d": 21, "Ga 4s": 2, "the rest": 7}, "states_at_the_fermi_level_per_eV_per_atom_of_its_element": {"Y 4d": 0.49, "Ni 3d": 0.42, "Ga 4s": 0.016, "Ga 4p": 0.33}}, "structure": {"cell": {"a": 10.406, "b": 4.245, "c": 8.3, "beta": 111.39}, "sites": [["Y", "2a", 0, 0, 0], ["Y", "4i", 0.3227, 0, 0.3562], ["Ni", "4i", 0.4005, 0, 0.7317], ["Ga", "4i", 0.0308, 0, 0.361], ["Ga", "4i", 0.2668, 0, 0.9195]], "relaxed_in": "r²SCAN", "starting_structure": "a calculated one from the Alexandria database"}, "ground_state": {"method": "r²SCAN", "program": "our DFT code", "energy_above_hull_meV_per_atom": 26, "magnetic_order": "none"}, "notes_on_the_results": {"notes": ["Within 1.5 eV of the Fermi level the density of states, per eV and atom and averaged over about 0.1 eV, is highest (2.41) at the lower end of that range. Within 1.5 eV of the Fermi level it is lowest (0.38) at +0.55 eV."]}, "run_times": {"this_property": ["Our DFT code, r²SCAN single point with density of states (9 atoms, 405 k-points, 2,601-point k-mesh for the density of states): 53 s on 16 vCPUs (AMD EPYC)."]}}